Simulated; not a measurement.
{"formula": "RbKZn2As2", "space_group": "P-3m1", "property": "spin–orbit splittings at the band edges", "method": {"name": "r²SCAN with spin–orbit coupling", "program": "dft", "known_error": "In our tests on 11 semiconductors with no atom heavier than tellurium, r²SCAN's split-off energies were typically 5% under the measured ones (in Carrier and Wei, arXiv:cond-mat/0403409), while its gaps are usually too narrow, and its spin splittings have had only one test against measurement (Sakano et al., arXiv:1205.3005)."}, "notes": ["The bands, and so the gap, were made self-consistent with spin–orbit coupling, with no atom moved.", "The crystal has an inversion, which with time reversal keeps every level twofold, so no band's spins are split."], "caution": "The crystal's structure or ground state is in some doubt; see the notes after the results.", "structure": {"cell": {"a": 4.207, "c": 10.465}, "sites": [["Rb", "1a", 0, 0, 0], ["K", "1b", 0, 0, 0.5], ["Zn", "2d", "1/3", "2/3", 0.2596], ["As", "2d", "1/3", "2/3", 0.7414]], "relaxed_in": "r²SCAN+rVV10", "starting_structure": "a calculated one from the Open Quantum Materials Database"}, "values": {"r²SCAN_gap_without_the_coupling_eV": 0.84, "r²SCAN_gap_with_the_coupling_eV": 0.76, "valence_top_at": "Γ", "conduction_bottom_at": "Γ", "valence_spin_splitting_meV": 0, "valence_spin_splitting_coefficient_α_eV_Å": 0, "conduction_spin_splitting_meV": 0, "conduction_spin_splitting_coefficient_α_eV_Å": 0}, "ground_state": {"method": "r²SCAN+rVV10", "program": "dft", "energy_above_hull_meV_per_atom": 0, "magnetic_order": "none"}, "notes_on_the_results": {"notes": ["Without the coupling, neither edge is a threefold level that lies clear of the other bands, so no split-off energy is given.", "The remaining notes are on the crystal's structure and ground state.", "At its size, the gap in r²SCAN+rVV10 is typically 20 to 40% too narrow, by our tests, and can be under half the real one."]}, "run_times": {"this_property": ["r²SCAN single point, 2 runs (6 atoms): 5 s (72 k-points) and 8 s (243 k-points) on 4 vCPUs.", "r²SCAN single point with band energies, 2 runs (6 atoms, 144 k-points): 10 s (bands at 122 k-points) and 11 s (bands at 4 k-points) on 4 vCPUs.", "r²SCAN+SOC single point with band energies (6 atoms, 144 k-points, with a search for the band edges over many further k-points): 8 s on 16 vCPUs (AMD EPYC).", "Together these used 4.4 vCPU-minutes."]}}